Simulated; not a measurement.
{"formula": "Sr4Ta2O9", "space_group": "P-3c1", "property": "spin–orbit splittings at the band edges", "method": {"name": "r²SCAN with spin–orbit coupling", "program": "dft", "known_error": "In our tests on 11 semiconductors with no atom heavier than tellurium, r²SCAN's split-off energies were typically 5% under the measured ones (in Carrier and Wei, arXiv:cond-mat/0403409), while its gaps are usually too narrow, and its spin splittings have had only one test against measurement (Sakano et al., arXiv:1205.3005)."}, "notes": ["The bands, and so the gap, were made self-consistent with spin–orbit coupling, with no atom moved.", "The crystal has an inversion, which with time reversal keeps every level twofold, so no band's spins are split.", "The remaining notes are on the crystal's structure and ground state.", "In a wide-gap oxide of Ti, V, Nb, Ta, Mo or W, the gap in r²SCAN is typically 0 to 15% below the measured edge of absorption, by our tests."], "structure": {"cell": {"a": 5.905, "c": 15.168}, "sites": [["Sr", "4d", "1/3", "2/3", 0.0286], ["Sr", "4d", "1/3", "2/3", 0.3008], ["Ta", "4c", 0, 0, 0.1487], ["O", "6f", 0.2478, 0, 0.25], ["O", "12g", 0.0437, 0.3103, 0.9079]], "relaxed_in": "r²SCAN", "starting_structure": "a calculated one from the Materials Project"}, "values": {"r²SCAN_gap_without_the_coupling_eV": 4.71, "r²SCAN_gap_with_the_coupling_eV": 4.71, "valence_top_at": "Γ", "conduction_bottom_at": "Γ", "valence_spin_splitting_meV": 0, "valence_spin_splitting_coefficient_α_eV_Å": 0, "conduction_spin_splitting_meV": 0, "conduction_spin_splitting_coefficient_α_eV_Å": 0}, "measured": ["Measured on Sr4Ta2O9 (cubic): band gap 4.81 eV (powder)."], "ground_state": {"method": "r²SCAN", "program": "dft", "energy_above_hull_meV_per_atom": 42, "magnetic_order": "none"}, "notes_on_the_results": {"notes": ["Without the coupling, neither edge is a threefold level that lies clear of the other bands, so no split-off energy is given.", "The remaining notes are on the crystal's structure and ground state.", "The crystal lies 42 meV per atom above another structure of this formula, one from Alexandria in space group P2_1/c."]}, "run_times": {"this_property": ["r²SCAN+SOC single point with band energies (30 atoms, 36 k-points, with a search for the band edges over many further k-points): 22 s on 16 vCPUs (AMD EPYC)."]}}